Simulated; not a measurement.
{"formula": "Sr3RhAg", "space_group": "P2_1/c", "property": "electric field gradients and quadrupole couplings", "method": {"name": "r²SCAN", "program": "dft", "known_error": "In our tests on 74 crystals, 83 quadrupole couplings of various elements lay typically 10% from the measured ones, and within 25% four times in five, though small ones can be far off."}, "notes": ["The gradients are for atoms at rest. Vzz is the tensor's principal value of largest size. A coupling is the size of eQVzz/h, for the isotope's tabulated quadrupole moment Q (Stone, IAEA, INDC(NDS)-0833, 2021). A site's number counts its element's sites in the structure's order."], "caution": "Some of these results are doubtful; see the notes after them.", "structure": {"cell": {"a": 9.774, "b": 7.886, "c": 9.091, "beta": 108.38}, "sites": [["Sr", "4e", 0.0435, 0.0251, 0.2147], ["Sr", "4e", 0.27, 0.655, 0.1086], ["Sr", "4e", 0.3343, 0.1875, 0.9961], ["Rh", "4e", 0.0605, 0.1525, 0.5315], ["Ag", "4e", 0.4154, 0.5312, 0.8399]], "relaxed_in": "r²SCAN", "starting_structure": "a calculated one from the Alexandria database"}, "values": {"sites": {"Sr1": {"Vzz_1e21_V_per_m2": 4.46, "asymmetry": 0.55, "Vzz_axis": "at 86° to its shortest bond (to Rh)", "isotope": "87Sr", "quadrupole_coupling_size_MHz": 32.9, "highest_NQR_line_MHz": 5.35}, "Sr2": {"Vzz_1e21_V_per_m2": -4.12, "asymmetry": 0.82, "Vzz_axis": "at 24° to its shortest bond (to Rh)", "isotope": "87Sr", "quadrupole_coupling_size_MHz": 30.4, "highest_NQR_line_MHz": 4.78}, "Sr3": {"Vzz_1e21_V_per_m2": 2.25, "asymmetry": 0.55, "Vzz_axis": "at 77° to its shortest bond (to Rh)", "isotope": "87Sr", "quadrupole_coupling_size_MHz": 16.6, "highest_NQR_line_MHz": 2.69}, "Rh": {"Vzz_1e21_V_per_m2": -1.84, "asymmetry": 0.96}, "Ag": {"Vzz_1e21_V_per_m2": -5.58, "asymmetry": 0.49}}}, "ground_state": {"method": "r²SCAN", "program": "dft", "energy_above_hull_meV_per_atom": 33, "magnetic_order": "none"}, "notes_on_the_results": {"notes": ["At Rh and Ag, a coarser mesh of k-points may change the gradient by up to a quarter, or by 0.04 × 10²¹ V/m² where it is small.", "Where the asymmetry is near 1, Vzz's sign and axis say little."]}, "run_times": {"this_property": ["r²SCAN single point with electric field gradients, 2 runs (20 atoms): 37 s (150 k-points) and 61 s (294 k-points) on 16 vCPUs (Intel Xeon)."]}}